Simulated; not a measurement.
{"formula": "Bi2MgF12", "space_group": "P-1", "property": "band gap", "method": {"name": "HSE06, without phonons or spin–orbit coupling, but for the values that name the coupling", "program": "dft", "known_error": "In our tests on ten ionic halides to which it gave 4 to 6 eV, HSE06 was 1.1 to 2.6 eV narrower than the measured band gap."}, "notes": ["The change that spin–orbit coupling makes to the gap is from HSE06 made self-consistent with it."], "caution": "The crystal's structure or ground state is in some doubt; see the notes after the results.", "structure": {"cell": {"a": 4.993, "b": 5.431, "c": 8.578, "alpha": 74.06, "beta": 89.55, "gamma": 63.44}, "sites": [["Bi", "2i", 0.2657, 0.5171, 0.7271], ["Mg", "1a", 0, 0, 0], ["F", "2i", -0.0012, 0.7433, 0.8737], ["F", "2i", 0.0507, 0.2481, 0.4617], ["F", "2i", 0.0633, 0.2571, 0.8044], ["F", "2i", 0.4433, 0.7539, 0.0599], ["F", "2i", 0.4455, 0.7507, 0.3805], ["F", "2i", 0.4688, 0.759, 0.7126]], "relaxed_in": "r²SCAN+rVV10", "starting_structure": "a guess, made by putting other elements into another crystal's structure, and relaxing or resizing it with learned potentials"}, "values": {"band_gap_eV": 4.59, "gap_type": "direct", "valence_top_at": "Γ", "conduction_bottom_at": "Γ", "least_direct_gap_eV": 4.59, "band_gap_with_spin_orbit_eV": 4.63, "least_direct_gap_with_spin_orbit_eV": 4.63}, "ground_state": {"method": "r²SCAN+rVV10", "program": "dft", "energy_above_hull_meV_per_atom": 0, "band_gap_eV": 3.15, "band_gap_with_spin_orbit_eV": 3.19, "magnetic_order": "none"}, "notes_on_the_results": {"notes": ["The remaining notes are on the crystal's structure and ground state.", "Learned potentials relaxed some other structures of this formula and put them higher, and DFT didn't calculate them, so one may still be lower."]}, "run_times": {"this_property": ["HSE06 single point, 2 runs (15 atoms): 10 s (18 k-points) and 13 s (32 k-points) on 16 vCPUs (AMD EPYC).", "HSE06+SOC single point (15 atoms, 18 k-points): 49 s on 16 vCPUs (AMD EPYC).", "Together these used 19 vCPU-minutes."]}}